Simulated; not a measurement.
{"formula": "Hf3TiO8", "space_group": "I-42m", "property": "point defect", "of": {"defect": "Gd on Hf's site", "site": ["Hf", "2a", 0, 0, 0]}, "method": {"name": "r²SCAN supercell at one k-point, searched from several starting structures in PBEsol, relaxed in VASP, given its energies by single points in our DFT code, corrected for its size, and set against HSE06's band edges, with the 4f electrons of Gd held in the core, as many as Gd³⁺ has, but only in VASP", "program": "VASP 6.6.1 for the supercells' structures, with our DFT code for their energies, our DFT code for the band edges and the permittivity, and pydefect 0.10.1 for the correction", "known_error": "This sort of defect wasn't checked systematically, but donors' levels deeper than 0.1 eV were 0.4 eV from measured ones on average, and anion vacancies' 0.6 eV; any level at which the 4f shell of Gd gains or loses an electron is missing, and so is any charge that needs one, and localised holes were up to 0.8 eV too deep; formation energies were 0.5 eV off for Schottky and Frenkel pairs, nearly all in halides, and a like calculation of neutral oxygen vacancies was 0.8 eV off. All those tests but the oxygen vacancies' had VASP's energies for the supercells, and not our DFT code's. The cells weren't relaxed again in our DFT code, which would usually change the energies only slightly."}, "notes": ["Charges from +1 to −1 were calculated, in a supercell of 60 atoms whose images lie 9.5 Å apart. There, at one mean-value k-point, away from Γ, VASP relaxed nine defect structures with PBEsol, and then, with r²SCAN, the best at each charge that the defect held. A relaxation stops, often at its first step in the second functional, once it is predicted to gain under 4 meV more in the first or 8 meV in the second, and that gain is counted. One that runs out of steps may have up to 50 meV left. The size correction (after Kumagai and Oba) uses a static permittivity of 17 to 56 by axis. Of two sites it is on the one that is lowest at a charge of −1, by 0.32 eV in PBEsol. Its other charges were started only there, and on another site its levels may differ.", "This Gd has no valence electron left to give once the defect's charge is −1, so at +1 the further holes are on the host's atoms, some of which may have formed a new bond. Only the nearest neighbours are listed, so longer bonds may be left out. In such a compound of Ti, HSE06's gap may be too wide as well as too narrow, and the levels' depths err with it. The edges' error also passes into the formation energies of charged states, and of those with a shallow or localised carrier.", "The remaining notes are on the crystal's structure and ground state.", "In a wide-gap oxide of Ti, V, Nb, Ta, Mo or W, the gap in r²SCAN is typically 0 to 15% below the measured edge of absorption, by our tests."], "caution": "Some of these results are doubtful; see the notes after them.", "structure": {"cell": {"a": 5.012, "c": 10.408}, "sites": [["Hf", "2a", 0, 0, 0], ["Hf", "4d", 0, 0.5, 0.25], ["Ti", "2b", 0, 0, 0.5], ["O", "8i", 0.208, 0.208, 0.1572], ["O", "8i", 0.2238, 0.2238, 0.4084]], "relaxed_in": "r²SCAN", "starting_structure": "an ordered model of a disordered alloy, made by putting other elements into a structure from the Materials Project or the Crystallography Open Database and relaxing it with the learned potential PET-OMat"}, "values": {"host_band_gap_eV": 5.16, "stable_charges": [1, 0, -1], "transition_levels": [{"charges": "+1/0", "above_valence_band_eV": null, "below_conduction_band_eV": null}, {"charges": "0/-1", "above_valence_band_eV": null, "below_conduction_band_eV": null}], "formation_energy_with_fermi_level_at_valence_band_top_eV": {"+1": null, "0": null, "-1": 2.55}, "formation_energy_with_fermi_level_in_mid_gap_eV": -0.03, "growth_for_these_energies": {"favours_the_defect": "most", "chemical_potentials_from_elements_at_0_K_eV": {"Gd": -8.21, "Hf": -9.21}, "in_equilibrium_with": ["the phases into which the crystal would decompose, in its place", "O₂ gas at 1000 K and 1 bar", "solid HfO₂ from the Materials Project", "solid Gd₂Ti₄O₁₁ (structure by analogy)"]}, "unpaired_electrons_outside_4f_shells": {"+1": null, "0": 1, "-1": 0}}, "ground_state": {"method": "r²SCAN", "program": "our DFT code", "energy_above_hull_meV_per_atom": 35, "magnetic_order": "none"}, "notes_on_the_results": {"notes": ["Aligned by the mean electrostatic potential, HSE06's valence-band top lies 0.67 eV below r²SCAN's, and its conduction-band bottom 0.64 eV above r²SCAN's, whose gap is 3.84 eV with the supercell's settings. These values leave out spin–orbit coupling, which hardly changes the ground state's gap. Unless it is said below, a deep level stays put while those edges move, so its depth changes by that edge's shift.", "The formation energies and levels are from single points in our DFT code with r²SCAN, at the same k-point, on the structures that VASP relaxed: the perfect cell's and the defect's at charges of +1 and −1. The elements' energies are our DFT code's too, as the chemical potentials are. The structures, the spins, the orbitals that decide which states count, the trapped hole's binding and the relaxation that follows a capture are VASP's. So are r²SCAN's own gap and band edges above, and the energy by which the perfect crystal traps a carrier, which therefore compares only roughly with the energies here. In our DFT code, Gd's seven 4f electrons are in the valence, with their spins parallel to any others.", "At a charge of −1, it has 8 O at 2.33 Å, where Hf had 8 O at 2.19 Å. At a charge of +1, it has 8 O at 2.20 to 2.43 Å, where Hf had 8 O at 2.19 Å, and one O atom has moved 1.4 Å off its site. At a charge of 0 the defect has the localised hole. It is shared by two O, which close from 2.60 to 2.26 Å and hold 41% and 30% of its orbital.", "These energies put the crystal 35 meV per atom above its competing phases of other formulas, so it is taken as level with them, which narrows the chemical potentials' range or fixes them.", "The following capture's numbers are only for information, and aren't settled, since the energy of one of its two charges isn't. At a charge of 0 the defect can capture an electron from the conduction-band bottom, which frees 4.63 eV. The atoms then move, by 5.4 amu^½ Å in mass-weighted distance, and give 1.49 eV to phonons, so the emission peaks at 3.14 eV. Of that relaxation, 0.42 eV is the correction for the cell's size, mostly for the ions' polarisation beyond it. The motion and its forces are only those within the cell. By the forces that set off that motion, the phonons' mean energy is 50 meV, and so the Huang–Rhys factor is 30. That makes the band 0.64 eV wide at half its height in the cold, and 0.74 eV at 300 K. The two states' parabolas cross 1.7 eV up, which is the classical barrier to capture without light. Any error in HSE06's gap passes into these energies.", "In VASP the 4f electrons of Gd are held in the core, so any band edge, level or trapping that they would bring is left out.", "A hole traps itself beside it by 0.53 eV, and in the perfect crystal by 0.51 eV, both by VASP, so the defect hardly binds it, and the energy and levels at a charge of 0 aren't counted.", "These numbers aren't settled, and are only for information. With the Fermi level at the valence-band top, the formation energy came out at 2.02 eV at a charge of 0. A localised carrier's energy is from an orbital of the distorted cell without it, and moves with its band edge from r²SCAN to HSE06.", "O₂ is taken as no richer than at 1000 K and 1 bar, and all else is at 0 K. With the Fermi level less than 2.61 eV below the conduction-band bottom its energy is below zero, so it would form until it had pushed the Fermi level back.", "With two or more holes, this defect may have a lower structure than the search found, since two O atoms can then bond, and not every pair was tried. So the values that this is likeliest to change aren't given, and the others are for the structures that were found."]}, "run_times": {"this_property": ["Our DFT code, HSE06 single point with band energies (12 atoms, 75 k-points, bands at 5 k-points): 58 s on 16 vCPUs (AMD EPYC).", "Our DFT code, r²SCAN single point with band energies (12 atoms, 147 k-points, bands at 4 k-points): 11 s on 4 vCPUs (AMD EPYC).", "Our DFT code, r²SCAN DFPT Γ-point phonons, permittivity and Born charges with their ground state (12 atoms, 75 k-points, 75-point k-mesh for the density and further k-points of its own for the field's response): 20 s on 16 vCPUs (AMD EPYC).", "Our DFT code, r²SCAN DFPT Γ-point phonons with their ground state (12 atoms, 288 k-points): 49 s on 16 vCPUs (AMD EPYC).", "pydefect, finite-size charge corrections, 14 runs: 2 to 3 s each on 4 vCPUs, summing to 29 s.", "Our DFT code, r²SCAN single point, 3 runs (60 atoms, 1 k-point): from 17 s to 53 s (spin-polarised, charged cell) on 4 vCPUs (Intel Xeon), summing to 2.0 min.", "Its runs, timed or not, include those on the perfect crystal, and any on an element, but not those behind its hull of competing phases."]}}